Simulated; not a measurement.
{"formula": "Na2MnCl4", "space_group": "Pbam", "property": "magnetic ground state among collinear orders", "method": {"name": "r²SCAN+U (U = 1.7 eV on Mn)", "program": "dft", "known_error": "On oxides and halides with a U in our tests, it told rightly whether a magnet has a net moment or is an antiferromagnet in 158 of 184, missed measured ordered moments by 0.3 μB on average, and gave an order to 10 of 11 that really have none. Its competing phases and elements may have used one too. Put on one zero, their energies agreed within 0.13 meV per atom in nine of ten, but about one magnetic run in fifty ended in another state."}, "notes": ["The moments are spins alone, and a site's is that within a sphere whose radius is about 0.4 of its atom's shortest bond.", "A label such as Cl1 counts that element's sites, in the structure's order.", "A real form can lie above another if it is made at high pressure or temperature. DFT can also misrank two forms, as r²SCAN puts rutile above anatase, and hcp Co above bcc.", "In our tests on five chlorides and bromides, the gap in r²SCAN with a U was up to 1.5 eV too narrow."], "caution": "Some of these results are doubtful; see the notes after them.", "structure": {"cell": {"a": 6.918, "b": 11.899, "c": 3.845}, "sites": [["Na", "4g", 0.086, 0.319, 0], ["Mn", "2b", 0, 0, 0.5], ["Cl", "4g", 0.2405, 0.044, 0], ["Cl", "4h", 0.1223, 0.8018, 0.5]], "relaxed_in": "r²SCAN+U (U = 1.7 eV on Mn)", "starting_structure": "a measured one from the Crystallography Open Database"}, "values": {"magnetic_order": "antiferromagnetic", "kind_of_order_is_decided_in_this_method": false, "net_moment_μB_per_formula_unit": 0.0, "site_moments_μB": {"Mn": [4.49, -4.49], "Cl1": [0.05, -0.05]}, "list_of_orders": [{"order": "spins opposed in none of the Mn–Mn pairs at 3.84 Å, half at 6.88 Å and all at 6.92 Å", "energy_meV_per_magnetic_atom": -0.3}, {"order": "the ground state's order (spins opposed in none of the Mn–Mn pairs at 3.84 Å, all at 6.88 Å and none at 6.92 Å)", "energy_meV_per_magnetic_atom": -0.3}, {"order": "spins opposed in none of the Mn–Mn pairs at 3.84 Å, half at 6.88 Å and none at 6.92 Å", "energy_meV_per_magnetic_atom": -0.2}, {"order": "parallel spins", "energy_meV_per_magnetic_atom": 0}, {"order": "spins opposed in all of the Mn–Mn pairs at 3.84 Å, none at 6.88 Å and none at 6.92 Å", "energy_meV_per_magnetic_atom": 0.5}]}, "ground_state": {"method": "r²SCAN+U", "program": "dft", "energy_above_hull_meV_per_atom": 8}, "notes_on_the_results": {"notes": ["By their coarse meshes of k-points, the list's energies can be several meV off.", "The crystal lies 8 meV per atom above another structure of this formula, one from Alexandria in space group Cmmm.", "The magnetic order is undecided, since the lowest states are too close to rank with confidence. One of them has a net moment of 5.0 μB per formula unit, and the values are for another. Spins are parallel out to 3.84 Å, and opposed in all of the Mn–Mn pairs at 6.88 Å and in none at 6.92 Å. The spins form alternating (010) layers, 5.9 Å apart.", "This is the lowest state found from eight collinear starts. The list's distances and energies, per Mn, are from rougher runs with fewer k-points, on the structure relaxed from parallel spins. With the full k-points, and relaxed only where that promised a gain, this state lies 0.3 meV per Mn below parallel spins. Relaxing this order promised next to no gain, so its structure is the one to which the parallel start relaxed. The gap depends on the order: in r²SCAN+U and on the same k-points, another state, with a net moment of 5.0 μB per formula unit, has a gap that is 0.11 eV narrower. In the rougher runs, an opposed order at +0.5 meV per Mn has a gap in r²SCAN+U that is 0.26 eV wider than parallel spins'. The list leaves out further states, from +0.7 up."]}}